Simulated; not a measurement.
{"material": "P6/mmm LaGa₂(0001) on P4/mbm Nb₃Si₂(111)", "family": "joints between two conductors", "design": {"substrate": "Nb3Si2", "film": "LaGa2", "fit": 1}, "method": "One abrupt interface between two stoichiometric slabs in vacuum, at 0 K, with the film strained to the substrate. Indices are on the axes of each space group's standard setting. Each crystal was relaxed beforehand in r²SCAN+rVV10 in VASP. The learned potential PET-MAD ranked its faces and endings, and with D3 chose the arrangement, and but for magnetic metals and some other magnets set the film's thinning and inner displacements and each slab's far face, which DFT holds as they are. r²SCAN+rVV10 in our DFT code (PAW, 480 eV, dipole correction) relaxed up to 6 Å on each side of the interface, and the same atoms of each slab alone, for up to three pairs of endings. The values are those of the pair with the highest work of separation less the cost of its two cuts, which is the potential's less what the bare slabs gain in DFT.", "check_against_measurements": {"summary": "The works were compared with published values for 30 pairs. The 6 pairs of solid elements, whose values rest on estimated surface energies, were 0.27 J/m² off (root mean square), but the 24 of a metal on a carbide, nitride or boride, mostly measured as liquid drops and then raised by 28% (the median by which the solid metals' calculated surface energies exceed their liquids' measured surface tensions), were 1.3 J/m² too high on average, and their differences hardly beat predicting none (1.15 against 1.26 J/m²). The work functions of 41 faces, nearly all of elements, were 0.31 eV off, and 0.11 eV too low on average. Works between other compounds, and the distance, are unchecked. About a fifth of the library was added after this comparison: most of its magnets, ordered alloys and semimetals, every crystal of over 24 atoms, and those with Pr, Nd or a noble gas.", "properties": {"work of separation": {"bar": "missed, with an error in a change of 1.18 J/m², against a bar of 0.45 and 1.44 for predicting no change", "least_change_taken_as_resolved": "1.45 J/m²"}, "contact potential": {"bar": "missed, with an error in a change of 0.41 eV, against a bar of 0.30 and 0.82 for predicting no change", "least_change_taken_as_resolved": "0.45 eV"}}}, "warnings": ["Nothing tests how far the two crystals would react in time, or whether this interface could be grown. Other faces, endings or oxygen contents can give very different values."], "substrate": {"formula": "Nb3Si2", "space_group": "P4/mbm", "lattice_lengths_A": [6.72, 6.72, 3.497], "face": "(111)", "cells_in_the_ending": 1, "outer_planes_before_relaxing": "NbSi, Nb₄ at 1.0 Å, NbSi at 1.8 Å, Si₂ at 2.4 Å", "on_the_relaxed_bare_face": "each element's outermost atom lies at a depth of 0.0 Å for Si and 0.1 Å for Nb", "bare_work_function_eV": 4.07}, "film": {"formula": "LaGa2", "space_group": "P6/mmm", "lattice_lengths_A": [4.283, 4.283, 4.457], "face": "(0001)", "cells_in_the_ending": 1, "outer_planes_before_relaxing": "Ga₂, La at 2.2 Å", "on_the_relaxed_bare_face": "each element's outermost atom lies at a depth of 0.0 Å for Ga and 1.9 Å for La", "note": "The lattice lengths are the unstrained crystal's, and the bare levels the strained film's.", "bare_work_function_eV": 4.35}, "fit": "7 cells of LaGa₂(0001) on 2 of Nb₃Si₂(111), with [1-100] along [01-1], in 112.1 Å² and 163 atoms; the film is strained by +3.0% and −2.1% in the plane and −0.2% along its normal", "values": {"work_of_separation_J_per_m2": 3.16, "shortest_distance_across_A": 2.38, "contact_potential_eV": 0.28}, "standard_errors": {}, "definitions": {"work_of_separation_J_per_m2": "The energy to part the interface into two relaxed slabs, with the film still strained.", "shortest_distance_across_A": "The shortest distance between an atom of the substrate and one of the film.", "contact_potential_eV": "The film's work function less the substrate's, on the bare faces that join."}, "search": ["the learned potential PET-MAD, with D3's dispersion, relaxed 48 placings of 6 pairs of endings, and has a work of separation of 3.31 J/m² for this one", "Nb₃Si₂ ends, before relaxing and in one cell of its face, in NbSi, Nb₄ at 1.0 Å, NbSi at 1.8 Å, Si₂ at 2.4 Å", "LaGa₂ ends, before relaxing and in one cell of its face, in Ga₂, La at 2.2 Å"], "other_endings": ["in the same DFT with Nb₃Si₂ ending in Si, Nb₄ at 0.7 Å, NbSi at 1.5 Å, Si₂ at 2.1 Å, which ranks 0.39 J/m² behind: contact potential −0.03 eV and work of separation 2.78 J/m², with a bare work function of 4.38 eV for Nb₃Si₂ and Ga–Si nearest across (its joined cell's furthest atom, of Ga, moved 0.76 Å)", "in the same DFT with Nb₃Si₂ ending in Si₂, NbSi at 0.6 Å, Nb₄ at 1.4 Å, NbSi at 2.2 Å and LaGa₂ ending in La, Ga₂ at 2.2 Å, which ranks 0.73 J/m² behind: contact potential −1.39 eV and work of separation 2.44 J/m², with a bare work function of 4.79 eV for Nb₃Si₂, a bare work function of 3.40 eV for LaGa₂ and La–Si nearest across (its joined cell's furthest atom, of La, moved 0.47 Å)"], "bonding": "shortest distance across 2.38 Å (Ga–Si, the film's atom first); contacts within 1.17 times their covalent radii and 0.7 Å of both atoms' shortest: Ga–Si 4.5 per nm² at 2.38–2.68 Å, Ga–Nb 32.1 per nm² at 2.58–3.34 Å", "structure": {"cell_A": [[7.575, 0.0, 0.0], [-3.229, 14.803, 0.0], [0.0, 0.0, 40.32]], "symbols": "Si Si Nb Si Nb Nb Nb Nb Si Nb Si Si Nb Si Nb Nb Nb Nb Si Nb Si Si Nb Si Nb Nb Nb Nb Si Nb Si Si Nb Si Nb Nb Nb Nb Si Nb Si Si Nb Si Nb Nb Nb Nb Si Nb Si Si Nb Si Nb Nb Nb Nb Si Nb Si Si Nb Si Nb Nb Nb Nb Si Nb Si Si Nb Si Nb Nb Nb Nb Si Nb Si Si Nb Si Nb Nb Nb Nb Si Nb Si Si Nb Si Nb Nb Nb Nb Si Nb La Ga Ga La Ga Ga La Ga Ga La Ga Ga La Ga Ga La Ga Ga La Ga Ga La Ga Ga La Ga Ga La Ga Ga La Ga Ga La Ga Ga La Ga Ga La Ga Ga La Ga Ga La Ga Ga La Ga Ga La Ga Ga La Ga Ga La Ga Ga La Ga Ga", "substrate_atoms": 100, "positions_from_the_learned_potential_A": [[1.17, 0.61, 7.32], [2.64, 2.43, 7.33], [0.12, 2.95, 7.93], [5.61, 4.63, 7.92], [4.87, 2.23, 8.71], [0.23, 5.87, 8.71], [5.18, 7.14, 8.79], [3.07, 4.53, 8.79], [2.53, 7.12, 9.08], [2.15, 1.32, 9.75], [7.09, 1.9, 10.16], [1.02, 3.77, 10.16], [6.01, 4.31, 10.59], [3.97, 5.95, 10.81], [3.25, 3.49, 11.52], [-1.35, 7.18, 11.52], [5.06, 1.05, 11.53], [1.42, 5.93, 11.53], [2.49, 1.04, 12.25], [0.47, 2.67, 12.51], [5.45, 3.21, 12.94], [-0.61, 5.09, 12.94], [4.38, 5.62, 13.38], [2.37, 7.24, 13.65], [1.61, 4.8, 14.35], [6.21, 1.1, 14.35], [3.45, 2.37, 14.35], [-0.22, 7.23, 14.35], [0.86, 2.36, 15.04], [6.43, 3.98, 15.31], [3.83, 4.54, 15.72], [5.34, 6.41, 15.72], [2.74, 6.97, 16.18], [2.34, 1.16, 16.48], [-0.03, 6.14, 17.16], [4.57, 2.42, 17.12], [1.81, 3.69, 17.11], [-0.24, 1.14, 17.14], [-0.74, 3.68, 17.85], [4.81, 5.32, 18.02], [2.2, 5.86, 18.5], [5.28, 0.3, 18.5], [2.67, 0.86, 19.05], [0.7, 2.5, 19.47], [7.48, 0.05, 19.93], [3.02, 3.71, 19.74], [0.2, 5.08, 19.88], [5.62, 2.45, 19.81], [5.24, 4.84, 20.54], [3.25, 6.4, 20.77], [-0.44, 8.01, 7.32], [1.02, 9.84, 7.33], [-1.49, 10.35, 7.93], [4.0, 12.03, 7.92], [3.26, 9.63, 8.71], [-1.38, 13.27, 8.71], [3.56, 14.54, 8.79], [1.46, 11.93, 8.79], [0.91, 14.52, 9.08], [0.54, 8.72, 9.75], [5.47, 9.3, 10.16], [-0.59, 11.17, 10.16], [4.4, 11.72, 10.59], [2.36, 13.35, 10.81], [1.64, 10.89, 11.52], [-2.96, 14.58, 11.52], [3.45, 8.45, 11.53], [-0.19, 13.33, 11.53], [0.88, 8.44, 12.25], [-1.14, 10.07, 12.51], [3.84, 10.61, 12.94], [-2.22, 12.49, 12.94], [2.76, 13.03, 13.38], [0.76, 14.64, 13.65], [-0.0, 12.2, 14.35], [4.6, 8.5, 14.35], [1.83, 9.77, 14.35], [-1.83, 14.63, 14.35], [-0.76, 9.76, 15.04], [4.81, 11.38, 15.31], [2.21, 11.92, 15.76], [3.71, 13.79, 15.76], [1.11, 14.32, 16.19], [0.72, 8.58, 16.52], [-1.65, 13.52, 17.18], [2.93, 9.83, 17.21], [0.19, 11.08, 17.2], [-1.86, 8.56, 17.16], [-2.39, 11.07, 17.88], [3.14, 12.69, 18.13], [0.58, 13.22, 18.61], [3.69, 7.7, 18.56], [1.09, 8.23, 19.11], [-0.9, 9.87, 19.44], [5.92, 7.35, 19.89], [1.35, 11.11, 20.2], [-1.47, 12.47, 19.91], [4.02, 9.87, 19.88], [3.59, 12.4, 20.71], [1.54, 14.14, 20.82], [0.78, 6.09, 33.0], [3.32, 6.07, 31.06], [2.12, 8.2, 31.11], [0.79, 6.08, 28.77], [3.31, 6.08, 26.63], [2.12, 8.21, 26.63], [0.51, 5.99, 24.4], [3.14, 6.32, 23.36], [2.18, 8.59, 21.77], [0.94, 10.32, 33.0], [3.47, 10.3, 31.06], [2.28, 12.43, 31.11], [0.95, 10.31, 28.77], [3.47, 10.3, 26.63], [2.28, 12.44, 26.63], [0.89, 10.18, 24.35], [3.48, 10.47, 22.53], [2.22, 12.46, 22.92], [4.65, 8.2, 33.0], [-0.39, 8.19, 31.06], [-1.59, 10.32, 31.11], [4.66, 8.2, 28.77], [-0.39, 8.19, 26.63], [-1.59, 10.32, 26.63], [4.86, 8.43, 24.26], [-0.21, 8.18, 21.99], [-1.57, 10.37, 21.95], [1.1, 14.55, 33.0], [3.63, 14.53, 31.06], [5.67, 1.86, 31.11], [1.11, 14.54, 28.77], [3.63, 14.53, 26.63], [5.67, 1.86, 26.63], [1.03, 14.66, 24.43], [3.8, 14.38, 22.6], [5.83, 1.62, 22.36], [4.81, 12.43, 33.0], [-0.23, 12.41, 31.06], [-1.43, 14.55, 31.11], [4.82, 12.43, 28.77], [-0.23, 12.42, 26.63], [-1.43, 14.55, 26.63], [-2.61, 12.4, 24.48], [-0.16, 12.43, 22.36], [-1.25, 14.61, 21.76], [4.49, 3.97, 33.0], [-0.55, 3.96, 31.06], [5.83, 6.09, 31.11], [4.5, 3.97, 28.77], [-0.55, 3.96, 26.63], [5.83, 6.09, 26.63], [4.49, 3.85, 24.27], [-0.62, 3.86, 22.22], [5.7, 6.21, 22.45], [0.62, 1.86, 33.0], [3.16, 1.84, 31.06], [1.96, 3.97, 31.11], [0.63, 1.85, 28.77], [3.16, 1.85, 26.63], [1.96, 3.98, 26.63], [0.74, 1.85, 24.31], [3.4, 1.88, 21.72], [1.93, 4.23, 22.13]], "relaxed_positions_A": [[1.17, 0.61, 7.32], [2.64, 2.43, 7.33], [0.12, 2.95, 7.93], [5.61, 4.63, 7.92], [4.87, 2.23, 8.71], [0.23, 5.87, 8.71], [5.18, 7.14, 8.79], [3.07, 4.53, 8.79], [2.53, 7.12, 9.08], [2.15, 1.32, 9.75], [7.09, 1.9, 10.16], [1.02, 3.77, 10.16], [6.01, 4.31, 10.59], [3.97, 5.95, 10.81], [3.25, 3.49, 11.52], [-1.35, 7.18, 11.52], [5.06, 1.05, 11.53], [1.42, 5.93, 11.53], [2.49, 1.04, 12.25], [0.47, 2.67, 12.51], [5.45, 3.21, 12.94], [-0.61, 5.09, 12.94], [4.38, 5.62, 13.38], [2.37, 7.24, 13.65], [1.61, 4.8, 14.35], [6.21, 1.1, 14.35], [3.45, 2.37, 14.35], [-0.22, 7.23, 14.35], [0.86, 2.36, 15.04], [6.43, 3.98, 15.31], [3.84, 4.52, 15.73], [5.35, 6.4, 15.73], [2.75, 6.94, 16.17], [2.36, 1.14, 16.5], [-0.02, 6.11, 17.17], [4.6, 2.4, 17.11], [1.83, 3.69, 17.12], [-0.23, 1.13, 17.15], [-0.71, 3.66, 17.84], [4.82, 5.29, 18.04], [2.22, 5.84, 18.5], [5.3, 0.29, 18.52], [2.7, 0.83, 19.06], [0.74, 2.49, 19.48], [7.52, 0.03, 19.95], [3.06, 3.69, 19.76], [0.22, 5.05, 19.88], [5.66, 2.44, 19.83], [5.28, 4.83, 20.57], [3.29, 6.39, 20.75], [-0.44, 8.01, 7.32], [1.02, 9.84, 7.33], [-1.49, 10.35, 7.93], [4.0, 12.03, 7.92], [3.26, 9.63, 8.71], [-1.38, 13.27, 8.71], [3.56, 14.54, 8.79], [1.46, 11.93, 8.79], [0.91, 14.52, 9.08], [0.54, 8.72, 9.75], [5.47, 9.3, 10.16], [-0.59, 11.17, 10.16], [4.4, 11.72, 10.59], [2.36, 13.35, 10.81], [1.64, 10.89, 11.52], [-2.96, 14.58, 11.52], [3.45, 8.45, 11.53], [-0.19, 13.33, 11.53], [0.88, 8.44, 12.25], [-1.14, 10.07, 12.51], [3.84, 10.61, 12.94], [-2.22, 12.49, 12.94], [2.76, 13.03, 13.38], [0.76, 14.64, 13.65], [0.0, 12.2, 14.35], [4.6, 8.5, 14.35], [1.83, 9.77, 14.35], [-1.83, 14.63, 14.35], [-0.76, 9.76, 15.04], [4.81, 11.38, 15.31], [2.21, 11.91, 15.77], [3.73, 13.78, 15.76], [1.12, 14.31, 16.19], [0.74, 8.56, 16.52], [-1.62, 13.5, 17.2], [2.96, 9.82, 17.22], [0.2, 11.08, 17.19], [-1.84, 8.55, 17.14], [-2.36, 11.05, 17.87], [3.17, 12.69, 18.14], [0.62, 13.17, 18.63], [3.73, 7.68, 18.55], [1.11, 8.23, 19.09], [-0.86, 9.86, 19.46], [5.95, 7.34, 19.9], [1.4, 11.07, 20.26], [-1.46, 12.43, 19.92], [4.06, 9.85, 19.86], [3.63, 12.39, 20.74], [1.57, 14.12, 20.81], [0.8, 6.07, 33.04], [3.34, 6.05, 31.1], [2.14, 8.18, 31.16], [0.82, 6.06, 28.81], [3.34, 6.05, 26.67], [2.14, 8.18, 26.67], [0.53, 5.98, 24.45], [3.15, 6.33, 23.33], [2.19, 8.55, 21.77], [0.96, 10.29, 33.04], [3.5, 10.28, 31.1], [2.3, 12.41, 31.16], [0.97, 10.29, 28.81], [3.5, 10.28, 26.67], [2.3, 12.41, 26.67], [0.91, 10.16, 24.38], [3.48, 10.42, 22.54], [2.22, 12.43, 22.91], [4.67, 8.18, 33.04], [-0.37, 8.16, 31.1], [-1.56, 10.3, 31.16], [4.68, 8.18, 28.81], [-0.37, 8.17, 26.67], [-1.56, 10.3, 26.67], [4.89, 8.41, 24.33], [-0.21, 8.17, 22.05], [-1.58, 10.36, 21.98], [1.12, 14.52, 33.04], [3.66, 14.51, 31.1], [5.69, 1.84, 31.16], [1.13, 14.52, 28.81], [3.66, 14.51, 26.67], [5.69, 1.84, 26.67], [1.06, 14.62, 24.45], [3.81, 14.37, 22.65], [5.81, 1.59, 22.36], [4.83, 12.41, 33.04], [-0.21, 12.39, 31.1], [-1.41, 14.52, 31.16], [4.84, 12.4, 28.81], [-0.21, 12.4, 26.67], [-1.41, 14.53, 26.67], [-2.6, 12.36, 24.5], [-0.17, 12.41, 22.4], [-1.23, 14.58, 21.8], [4.51, 3.95, 33.04], [-0.53, 3.93, 31.1], [5.85, 6.07, 31.16], [4.52, 3.95, 28.81], [-0.53, 3.94, 26.67], [5.85, 6.07, 26.67], [4.51, 3.85, 24.32], [-0.59, 3.83, 22.27], [5.73, 6.22, 22.46], [0.64, 1.84, 33.04], [3.18, 1.82, 31.1], [1.98, 3.95, 31.16], [0.66, 1.83, 28.81], [3.18, 1.82, 26.67], [1.98, 3.95, 26.67], [0.77, 1.82, 24.34], [3.39, 1.87, 21.76], [1.96, 4.23, 22.15]], "largest_force_eV_per_A": 0.066}, "run_times": ["structure search with the learned potential PET-MAD and D3 (163 atoms): 410 s on 16 vCPUs (AMD EPYC).", "r²SCAN+rVV10 relaxation of a slab in our DFT code, 5 runs (100 to 163 atoms): 116 to 503 s each on 16 vCPUs (AMD EPYC).", "r²SCAN+rVV10 single point of a slab in our DFT code, 4 runs (63 to 163 atoms): 262 to 2,557 s each on 16 vCPUs (AMD EPYC).", "r²SCAN+rVV10 single point of a slab in our DFT code, 4 runs (100 to 163 atoms): 38 to 330 s each on 16 vCPUs (AMD EPYC, Intel Xeon).", "r²SCAN+rVV10 relaxation of a slab in our DFT code, 3 runs (63 to 163 atoms): 449 to 2,441 s each on 16 vCPUs (AMD EPYC)."]}